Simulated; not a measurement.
{"formula": "Zr2TiNiPd3As4", "space_group": "Pm", "property": "orbital make-up of the electronic states", "method": {"name": "r²SCAN, with Löwdin's projections of the states", "program": "our DFT code", "known_error": "In our tests on 61 crystals, our DFT code and VASP agreed within 0.05 eV on a centre and 1 point on a share nine times in ten, but another choice of orbitals often changes a share by 10 to 60% of itself, and typically moves a centre by 0.1 eV, or by 0.3 for an early metal's d and 0.7 for a metal's p."}, "notes": ["Our DFT code projects the states on free atoms' orbitals, made orthogonal by Löwdin's method, and our own script averages over energy, so counts and shares are approximate.", "A shell's centre is the mean energy of the middle 80% of its filled states, over all its element's atoms, and its marks are the means around their 10% and 90% points. Its count includes its share of the bonds, so a formally empty shell has one too.", "Energies are from the Fermi level, and states are counted down to −12 eV, or −17 for Zr 4d, Ti 3d, As 4s and As 4p. A shell may have gaps between its marks, so its centre is a mean and needn't be a level. Weight in a distant band can pull a mark far out, and the centre too.", "Densities of states are of both spins, and are converged to about 5%, except beside narrow peaks and in dips. Those at the Fermi level are averaged over about 0.1 eV, so beside a steep edge they take in its tail.", "The rest of the states lies in shells that aren't named, such as most elements' outer s, or in no orbital, as between the atoms. Most metals' empty p shells aren't projected on, so their neighbours' counts and shares take in part of that weight."], "structure": {"cell": {"a": 6.496, "b": 3.85, "c": 7.605, "beta": 91.24}, "sites": [["Zr", "1a", 0, 0, 0], ["Zr", "1b", 0.4393, 0.5, 0.5029], ["Ti", "1a", 0.5093, 0, 0.8744], ["Ni", "1b", 0.8187, 0.5, 0.7465], ["Pd", "1a", 0.1127, 0, 0.6246], ["Pd", "1a", 0.6108, 0, 0.2555], ["Pd", "1b", 0.3299, 0.5, 0.129], ["As", "1a", 0.1926, 0, 0.3103], ["As", "1a", 0.7236, 0, 0.584], ["As", "1b", 0.222, 0.5, 0.8132], ["As", "1b", 0.7184, 0.5, 0.0488]], "relaxed_in": "r²SCAN", "starting_structure": "a calculated one from the Open Quantum Materials Database"}, "values": {"filled_shells": {"Zr 4d": {"electrons_per_atom": 3.1, "centre_eV": -2.98, "lower_mark_eV": -7.7, "upper_mark_eV": -0.7}, "Ti 3d": {"electrons_per_atom": 2.9, "centre_eV": -2.2, "lower_mark_eV": -6.0, "upper_mark_eV": -0.6}, "Ni 3d": {"electrons_per_atom": 8.9, "centre_eV": -2.05, "lower_mark_eV": -3.8, "upper_mark_eV": -0.9}, "Pd 4d": {"electrons_per_atom": 9.2, "centre_eV": -3.68, "lower_mark_eV": -5.6, "upper_mark_eV": -1.7}, "As 4s": {"electrons_per_atom": 1.6, "centre_eV": -12.1, "lower_mark_eV": -12.8, "upper_mark_eV": -7.8}, "As 4p": {"electrons_per_atom": 3.8, "centre_eV": -4.16, "lower_mark_eV": -6.3, "upper_mark_eV": -1.2}}, "states_at_the_fermi_level_per_eV_per_atom": 0.14, "mean_states_per_eV_per_atom_in_ranges_from_the_fermi_level": {"−1.5 to 0 eV": 0.6, "−0.3 to 0 eV": 0.14, "0 to 0.3 eV": 0.37, "0 to 1.5 eV": 0.61}, "shares_at_the_fermi_level_percent": {"Zr 4d": 27, "Ti 3d": 24, "As 4p": 19, "Pd 4d": 16, "Ni 3d": 9, "As 4s": 1, "the rest": 4}, "states_at_the_fermi_level_per_eV_per_atom_of_its_element": {"Zr 4d": 0.21, "Ti 3d": 0.37, "Ni 3d": 0.15, "Pd 4d": 0.08, "As 4s": 0.004, "As 4p": 0.072}}, "ground_state": {"method": "r²SCAN", "program": "our DFT code", "energy_above_hull_meV_per_atom": 28, "magnetic_order": "none"}, "notes_on_the_results": {"notes": ["Within 1.5 eV of the Fermi level the density of states, per eV and atom and averaged over about 0.1 eV, is highest (0.89) at +1.15 eV. Within 1.5 eV of the Fermi level it is lowest (0.13) at −0.05 eV."]}, "run_times": {"this_property": ["Our DFT code, r²SCAN single point with density of states (11 atoms, 270 k-points, 1,530-point k-mesh for the density of states): 76 s on 16 vCPUs (AMD EPYC)."]}}